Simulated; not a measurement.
{"formula": "MnCr2S4", "space_group": "C2/m", "property": "thermal expansion", "method": {"name": "the quasi-harmonic approximation to first order (Grüneisen's relation), by finite displacements in r²SCAN", "program": "The DFT code for the forces and stresses, with our own scripts for the phonons and their sums", "known_error": "In our test of r²SCAN on 31 insulators without moments, mostly simple and all bonded in three dimensions, the mean coefficient near 300 K was typically 9% from the measured one, and nine in ten were within 20%, while the seven whose axes were compared, all uniaxial, were typically 1 × 10⁻⁶/K off along an axis and 4 at worst, which a crystal that expands more may exceed."}, "notes": ["The phonons are frozen waves at 3 special wavevectors, in supercells of up to 28 atoms, with the crystal pulled and pushed by up to 0.8%.", "The modes and the stiffness are kept as at 0 K, so above 300 K a real crystal's coefficient usually rises further than these do.", "The full quasi-harmonic approximation, which lets the crystal soften as it swells and here, as a simplification, takes each frequency as a straight line in the strain, tends to overshoot in insulators.", "The listed modes are at the volume of 0 K, and their Grüneisen parameters are for pressure from all sides. A single mode's is less sure than a group's, above all at a low frequency.", "Left out are defects, melting and other changes of phase, and any anharmonicity beyond the modes' shift with strain.", "The spins are held in their order of 0 K at every temperature, so the change of volume as that order is lost, as in Invar, is left out too, as is their heat capacity.", "Heat's excitation of an ion's low-lying d or f levels isn't calculated, so where such levels are unequally filled the axes can be far off.", "A mean coefficient is over the directions, and at one temperature unless a range is named. The bulk moduli are Reuss's bound. Those at 0 and 300 K are the static lattice's at those temperatures' volumes, so they have only the softening that comes from swelling. The modes are grouped by frequency, and their Grüneisen parameters are weighted by heat capacity. Those, the thermal pressures and any compliances are at the volume of 0 K with zero-point motion, and the mean coefficient is the thermal pressure over three times the modulus there.", "Wavevectors q are in the reciprocal axes of the conventional cell.", "The remaining notes are on the crystal's structure and ground state.", "A real form can lie above another if it is made at high pressure or temperature. DFT can also misrank two forms, as r²SCAN puts rutile above anatase, and hcp Co above bcc.", "r²SCAN can choose the wrong magnetic order, or give one to a crystal that really has none."], "caution": "Some of these results are doubtful; see the notes after them.", "structure": {"cell": {"a": 13.149, "b": 3.504, "c": 5.971, "beta": 117.55}, "sites": [["Mn", "2a", 0, 0, 0], ["Cr", "4i", 0.2571, 0, 0.2411], ["S", "4i", 0.1299, 0, 0.7982], ["S", "4i", 0.3597, 0, 0.6995]], "relaxed_in": "r²SCAN", "starting_structure": "a calculated one from the Materials Project"}, "values": {"mean_linear_expansion_at_300_K_1e-6_per_K": 11.0, "expansion_by_axis_at_300_K_1e-6_per_K": {"a": 10.8, "b": 9.7, "c": 8.5}, "principal_expansions_at_300_K_1e-6_per_K": [7.1, 9.7, 16.1], "mean_linear_expansion_by_temperature_1e-6_per_K": {"100 K": 5.8, "200 K": 9.7, "300 K": 11.0, "400 K": 11.5, "500 K": 11.7, "700 K": 12.0, "1000 K": 12.1, "1300 K": null}, "mean_linear_expansion_from_300_to_1000_K_1e-6_per_K": 11.8, "fully_quasi_harmonic_expansion_at_300_K_1e-6_per_K": 11.4, "mean_gruneisen_parameter_at_300_K": 1.07, "mean_frequency_by_third_of_the_modes_cm-1": {"lowest": 128, "middle": 248, "highest": 326}, "gruneisen_parameter_by_third_of_the_modes": {"lowest": 1.2, "middle": 1.1, "highest": 0.9}, "part_of_mean_expansion_by_third_of_the_modes_1e-6_per_K": {"lowest": 4.3, "middle": 3.7, "highest": 3.0}, "thermal_pressure_at_300_K_MPa_per_K": 2.3, "zero_point_swelling_percent_of_volume": 0.59, "volume_at_300_K_Å3_per_atom": 17.64, "density_at_300_K_g_per_cm3": 3.86, "static_bulk_modulus_GPa": 70, "bulk_modulus_at_0_K_GPa": 69, "bulk_modulus_at_300_K_GPa": 67, "heat_capacity_at_constant_pressure_at_300_K_J_per_K_mol_atoms": 22.5, "specific_heat_at_300_K_J_per_g_K": 0.548, "calculated_wavevectors": [{"at": "q = (1/2, 0, −1/4)", "percent_of_zone": 25.0, "modes_as_cm-1_and_gruneisen_parameter": [[52, 0.7], [54, 0.7], [88, 1.2], [99, 3.1], [125, 0.9], [142, 0.4], [170, 0.84], [178, 1.96], [198, 0.98], [242, 1.47], [247, 1.46], [258, 1.1], [275, 0.76], [295, 0.87], [303, 1.16], [304, 0.84], [314, 0.79], [326, 1.06], [345, 0.72], [348, 0.93], [370, 0.71]]}, {"at": "q = (1/2, 0, 1/4)", "percent_of_zone": 25.0, "modes_as_cm-1_and_gruneisen_parameter": [[70, 2.4], [78, 0.7], [88, 2.4], [105, 1.5], [127, 1.5], [140, 0.5], [160, 1.6], [179, 0.68], [201, 1.12], [240, 1.32], [249, 1.58], [266, 0.84], [271, 0.73], [285, 0.82], [297, 1.29], [303, 0.85], [315, 0.79], [325, 1.03], [342, 0.82], [346, 0.83], [369, 0.82]]}, {"at": "q = (0, 1/2, 1/4)", "percent_of_zone": 50.0, "modes_as_cm-1_and_gruneisen_parameter": [[102, 2.4], [132, 0.7], [143, 1.3], [151, 0.6], [162, 1.1], [174, 0.51], [175, 0.46], [217, 0.69], [221, 0.71], [250, 0.93], [254, 1.01], [266, 1.25], [272, 1.38], [301, 1.34], [307, 1.2], [312, 0.76], [318, 0.85], [322, 1.08], [326, 1.1], [333, 1.05], [341, 0.95]]}]}, "measured": ["Measured on MnCr2S4 (Fd-3m): volume 18.45 Å³/atom (diffraction)."], "ground_state": {"method": "r²SCAN", "program": "dft", "energy_above_hull_meV_per_atom": 32, "magnetic_order": "antiferromagnetic"}, "notes_on_the_results": {"notes": ["As a check, a set that samples the zone more coarsely (2 special wavevectors, in supercells of up to 28 atoms) gives a mean coefficient of 10.7 × 10⁻⁶/K and a mean Grüneisen parameter of 1.04, both at 300 K. In one direction the two sets' coefficients differ by up to 0.7 × 10⁻⁶/K. Both sets were chosen by the learned potential PET-OMat, which gives 6.0 × 10⁻⁶/K for the mean coefficient at 300 K, on a structure that the potential relaxed and DFT didn't.", "By 1300 K its length in one direction has changed by over 1.7%, beyond which this first-order theory isn't trusted. At face value, and if the crystal stays solid, its mean coefficient is 12.1 × 10⁻⁶/K at 1300 K, which isn't counted as a result.", "In the coarser set of wavevectors, the Grüneisen parameters of the groups of modes differ by up to 0.10, and their mean frequencies by up to 2%.", "No mode at these wavevectors has a negative Grüneisen parameter.", "In so low a symmetry the expansion's principal directions needn't be the cell's axes. That of the lowest coefficient lies at 39° to a, 90° to b and 23° to c, and that of the highest at 51° to a, 90° to b and 67° to c. At the rate that holds at 300 K, β changes by −0.44° for each 1000 K.", "In DFT the crystal has no imaginary mode at the wavevectors that were calculated for these numbers, near the volume that zero-point motion gives it. It is stable throughout the zone in the learned potential PET-OMat, on a structure that the potential relaxed and DFT didn't.", "A separate calculation of its harmonic spectrum, by frozen waves, found no imaginary mode at its own wavevectors.", "The remaining notes are on the crystal's structure and ground state.", "The crystal lies 32 meV per atom above another structure of this formula, a measured one (COD 9012044) in space group Fd-3m.", "Without a U, the gap in r²SCAN of a compound with moments on an open d shell can be several times too narrow."]}, "run_times": {"this_property": ["The learned potential PET-OMat, relaxation, and quasi-harmonic phonons in supercells (7-atom unit cell): 2.4 min on 4 vCPUs (AMD EPYC).", "r²SCAN single point (14 atoms, 240 k-points, spin-polarised): 18 s on 16 vCPUs (AMD EPYC).", "r²SCAN single point, 403 runs (spin-polarised): from 7 s (14 atoms, 240 k-points) to 6.2 min (28 atoms, 128 k-points, 528 eV cutoff) on 16 vCPUs, summing to 12 h.", "Together these used 199 vCPU-hours."]}}